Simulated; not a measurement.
{"formula": "SrVO3", "space_group": "P2_1/m", "property": "dielectric response", "method": {"name": "r²SCAN+U (U = 1 eV on V) finite displacements for the vibrations and the Born charges, by forces and Berry phases, and HSE06 perturbation theory for the electronic permittivity, at 0 K, in its magnetic order", "program": "dft", "known_error": "In our tests of this method on magnetic insulators in which HSE06 gave a value, most of them with a U, the electronic permittivity was typically 5% from the measured one (12 crystals, whose mean errors reached 10%), and the static one typically 7% (15, many measured at room temperature, whose mean errors reached 21%)."}, "notes": ["Perturbation theory here doesn't take r²SCAN with spin, so the electronic permittivity is HSE06's, on the same structure.", "The indices and the reflectance, at normal incidence, hold well below the gap and above the vibrations, and the polarisability is by Clausius and Mossotti's relation. A single permittivity is a mean over directions, and the single index and the reflectance follow from the mean electronic permittivity. The principal indices are listed lowest first, and the birefringence is their spread.", "Tensors have x along a and y in the plane of a and b, and a Born tensor is that of the atom at its site's listed position, with a row for each direction of the field. An element's sites are numbered in the structure's order.", "The listed frequencies are harmonic, at Γ and transverse, with each degenerate set given once. Stability away from Γ wasn't calculated.", "The remaining notes are on the crystal's structure and ground state.", "r²SCAN+U can choose the wrong magnetic order, or give one to a crystal that really has none.", "A U can give moments to a compound with one d electron that really has none, as it does the metal SrVO₃, and VO₂, whose ions really pair."], "caution": "Some of these results are doubtful; see the notes after them.", "values": {"static_permittivity": 13.6, "electronic_permittivity": 3.54, "ionic_permittivity": 10.0, "refractive_index": 1.88, "principal_refractive_indices": [1.756, 1.884, 1.998], "birefringence": 0.242, "reflectance_below_the_gap": 0.094, "electronic_polarisability_Å3_per_formula_unit": 8.29, "static_permittivity_tensor": [[15.9, 0, 3.27], [0, 15.7, 0], [3.27, 0, 9.11]], "electronic_permittivity_tensor": [[3.84, 0, 0.34], [0, 3.55, 0], [0.34, 0, 3.24]], "born_charges_e": [{"site": "Sr", "mean": 2.64, "tensor": [[2.92, 0, 0.1], [0, 2.46, 0], [0.17, 0, 2.56]]}, {"site": "V", "mean": 4.05, "tensor": [[4.92, 0, 1.18], [0, 4.31, 0], [1.11, 0, 2.91]]}, {"site": "O1", "mean": -2.37, "tensor": [[-2.7, 0, -1.38], [0, -1.55, 0], [-1.37, 0, -2.87]]}, {"site": "O2", "mean": -2.1, "tensor": [[-1.14, 0, 0.11], [0, -3.62, 0], [0.09, 0, -1.52]]}, {"site": "O3", "mean": -2.22, "tensor": [[-3.99, 0, -0.01], [0, -1.6, 0], [0, 0, -1.07]]}], "infrared_active_frequencies_cm-1": [132, 149, 161, 213, 271, 294, 334, 404, 416, 642, 664, 746], "permittivity_that_each_adds": [1.16, 0.0, 3.02, 0.07, 3.41, 0.29, 0.36, 0.3, 0.07, 1.07, 0.15, 0.15], "other_optical_frequencies_cm-1": [100, 116, 131, 166, 208, 238, 273, 300, 326, 347, 400, 562, 598, 692, 818], "highest_polar_longitudinal_frequency_cm-1": 894}, "structure": {"cell": {"a": 5.842, "b": 4.006, "c": 6.907, "beta": 110.38}, "sites": [["Sr", "2e", 0.0145, 0.25, 0.2623], ["V", "2e", 0.4976, 0.25, 0.8392], ["O", "2e", 0.2082, 0.25, 0.6437], ["O", "2e", 0.5169, 0.25, 0.1178], ["O", "2e", 0.7943, 0.25, 0.8355]], "relaxed_in": "r²SCAN+U (U = 1 eV on V)", "starting_structure": "a calculated one from the Open Quantum Materials Database"}, "ground_state": {"method": "r²SCAN+U", "program": "dft", "energy_above_hull_meV_per_atom": 24, "magnetic_order": "ferromagnetic", "kind_of_order_is_decided_in_this_method": false}, "notes_on_the_results": {"notes": ["Of the 10.0 that the ions add to the mean permittivity, 3.41 comes from the vibration at 271 cm⁻¹ (kinetic energy 73% O and 22% V), 3.02 from that at 161 cm⁻¹ (50% Sr, 39% O and 12% V) and 1.16 from that at 132 cm⁻¹ (48% Sr, 27% O and 25% V). The polar vibrations' mean frequency, weighted by what each adds and taken over inverse squares, is 204 cm⁻¹.", "The lowest optical vibration's kinetic energy is 84% Sr, and the highest one's 89% O and 11% V.", "Where the gap without exact exchange is narrow or closed, as it is here, HSE06's electronic permittivity can be far off.", "The structure's symmetry forbids piezoelectricity.", "For comparison, the crystal was relaxed again and calculated wholly in PBEsol, with a U of 2.4 eV on V. Its volume there is 1.5% smaller. Its gap on the k-mesh is then 1.11 eV. That gives a mean electronic permittivity of 4.14 and a static one of 14.2, with the lowest vibration at 100 cm⁻¹. That relaxation, and any run in PBEsol with phonons or Berry phases, count in this record's times, but not in its values.", "The remaining notes are on the crystal's structure and ground state.", "The crystal lies 24 meV per atom above another structure of this formula, one built by analogy with a form of CaVO₃, in space group Cmmm.", "Another structure of this formula, a measured one (COD 1512117) in space group Pm-3m, lies 12 meV per atom below the crystal.", "The magnetic order is undecided, since the lowest states are too close to rank with confidence.", "The gap depends on the order: in r²SCAN+U and on the same k-points, another state, with opposed spins and no net moment, has a gap that is 0.08 eV wider."]}, "run_times": {"this_property": ["r²SCAN+U finite-difference Γ-point phonons with their ground state (10 atoms, 168 k-points, spin-polarised): 1.8 min on 16 vCPUs (AMD EPYC).", "r²SCAN+U single point with Berry-phase polarisation, 21 runs (10 atoms, 378 k-points, spin-polarised): 9 to 66 s each on 16 vCPUs, summing to 9.9 min.", "HSE06 single point (10 atoms, 54 k-points, spin-polarised): 87 s on 16 vCPUs (AMD EPYC).", "HSE06 DFPT permittivity and Born charges with their ground state (10 atoms, 54 k-points, further k-points of its own for the field's response, spin-polarised): 4.0 min on 32 vCPUs (Intel Xeon).", "PBEsol+U single point, 5 runs (10 atoms, spin-polarised): from 6 s (36 k-points, light settings) to 20 s (240 k-points) on 4 vCPUs (AMD EPYC), summing to 53 s.", "PBEsol+U search for the lowest filling of the orbitals, 2 runs (10 atoms, spin-polarised, light settings): 5 s (16 k-points) and 8 s (18 k-points) on 4 vCPUs (AMD EPYC).", "PBEsol+U relaxation (10 atoms, 72 k-points, spin-polarised, 7 steps): 20 s on 4 vCPUs (AMD EPYC).", "PBEsol+U single point with band energies (10 atoms, 240 k-points, bands at 130 k-points, spin-polarised): 13 s on 16 vCPUs (AMD EPYC).", "PBEsol+U single point with band energies (10 atoms, 240 k-points, bands at 15 k-points, spin-polarised): 18 s on 4 vCPUs (AMD EPYC).", "PBEsol+U DFPT Γ-point phonons, permittivity and Born charges with their ground state (10 atoms, 168 k-points, further k-points of its own for the field's response, spin-polarised): 50 s on 16 vCPUs (AMD EPYC).", "Together these used 6.0 vCPU-hours."]}}